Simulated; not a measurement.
{"formula": "SnSb2Te4", "space_group": "R-3m", "property": "surface energy and band edges", "of": {"face": "(0 0 0 1)", "termination": "Te, with Sb at 1.66 Å beneath it as cut"}, "method": {"name": "r²SCAN+rVV10 on a slab, with HSE06 for the band edges that are marked so", "program": "dft", "known_error": "In our tests on ten faces, ionisation energies were on average 0.4 eV off in HSE06 and 0.8 in r²SCAN, and up to 1.1 and 1.7 too low (MgO), and seven faces' affinities 0.3 and 0.4 eV off on average, and up to 0.9 and 1.2; the surface energy is untested."}, "notes": ["Layers, chains or molecules can stay where the learned potential left them, with forces under the limit, so the outer atoms' moves are unsure.", "The cut breaks no bond between nearest neighbours.", "The slab is bare and stoichiometric. A learned potential (PET-OMat) chose its cut and starting positions, from which r²SCAN+rVV10 relaxed it, with its middle held. A reconstruction may have been missed.", "The remaining notes are on the crystal's structure and ground state.", "Without spin–orbit coupling, a narrow gap in r²SCAN+rVV10 of a compound of Sb, Te, Hg or Tl can be too wide as well as too narrow.", "With spin–orbit coupling a gap in r²SCAN+rVV10 is usually too narrow, so it needn't be nearer the real one than the gap without."], "caution": "Some of these results are doubtful; see the notes after them.", "values": {"surface_energy_J_per_m2": 0.16, "cleavage_energy_meV_per_A2": 20.2, "ionisation_energy_eV": 4.62, "electron_affinity_eV": 4.27, "ionisation_energy_hse06_eV": 4.67, "electron_affinity_hse06_eV": 4.22, "gap_at_face_eV": 0.34, "tensile_surface_stress_averaged_over_directions_N_per_m": 0.2, "outer_atoms_move_out_from_slab_middle_A": {"Te": -0.02}}, "structure": {"cell": {"a": 4.337, "c": 41.917}, "sites": [["Sn", "3a", 0, 0, 0], ["Sb", "6c", 0, 0, 0.4254], ["Te", "6c", 0, 0, 0.1317], ["Te", "6c", 0, 0, 0.2884]], "relaxed_in": "r²SCAN+rVV10", "starting_structure": "a calculated one from the Materials Project", "slab": {"atoms": 14, "thickness_A": 27.9, "surface_cell": {"a": 4.34, "b": 4.34, "gamma": 120.0}}}, "ground_state": {"method": "r²SCAN+rVV10", "program": "dft", "energy_above_hull_meV_per_atom": 1, "magnetic_order": "none"}, "notes_on_the_results": {"notes": ["The values leave out spin–orbit coupling, which takes the crystal's gap from 0.34 to 0.00 eV, and can move both band edges. If it inverts the bands, the real face may have states that cross the gap."]}, "run_times": {"this_property": ["The learned potential PET-OMat, first guess at the structure, which DFT may not use (7 atoms): 9 s on 4 vCPUs (AMD EPYC).", "The learned potential PET-OMat, screening and relaxations of candidate slabs, 3 runs (at most 128 atoms): from 46 s (1 face) to 1.9 min (15 faces) on 16 vCPUs, summing to 3.8 min.", "r²SCAN+rVV10 relaxation in a fixed cell (7 atoms, 36 k-points, cell with vacuum, 4 steps): 6 s on 4 vCPUs (AMD EPYC 9R45).", "r²SCAN+rVV10 relaxation in a fixed cell, 7 runs (cell with vacuum): from 8 s (14 atoms, 36 k-points, 4 steps) to 2.4 min (84 atoms, 6 k-points, 6 steps) on 16 vCPUs (AMD EPYC), summing to 8.7 min.", "r²SCAN+rVV10 single point, 6 runs: from 7 s (7 atoms, 49 k-points, cell with vacuum) to 24 s (28 atoms, 4 k-points, cell with vacuum) on 4 vCPUs, summing to 84 s.", "r²SCAN+rVV10 single point, 10 runs: from 12 s (28 atoms, 8 k-points, cell with vacuum) to 1.9 min (84 atoms, 8 k-points, cell with vacuum) on 16 vCPUs (AMD EPYC), summing to 6.6 min.", "r²SCAN+rVV10 single point with band energies, 4 runs (cell with vacuum): from 10 s (14 atoms, 49 k-points, bands at 16 k-points) to 4.1 min (84 atoms, 8 k-points, bands at 14 k-points) on 16 vCPUs (AMD EPYC), summing to 6.4 min.", "r²SCAN+rVV10 single point with band energies (7 atoms, 100 k-points, bands at 1 k-point): 8 s on 4 vCPUs (AMD EPYC).", "HSE06 single point with band energies (7 atoms, 100 k-points, bands at 7 k-points): 59 s on 16 vCPUs (Intel Xeon Platinum 8375C).", "HSE06 single point, 3 runs (cell with vacuum): from 26 s (7 atoms, 16 k-points) to 2.7 h (28 atoms, 8 k-points) on 16 vCPUs (AMD EPYC), summing to 3.0 h.", "HSE06 single point (56 atoms, 4 k-points, cell with vacuum): 1.8 h on 32 vCPUs (Intel Xeon).", "Together these used 114 vCPU-hours.", "These runs were for 4 cuts of its faces together."]}}